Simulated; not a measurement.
{"formula": "HgCl", "space_group": "I4/mmm", "property": "relaxed structure and ground state", "method": {"name": "r²SCANh", "program": "dft", "in_general": "The crystal is relaxed with density functional theory in a plane-wave PAW code, using r²SCANh, a hybrid of r²SCAN with a tenth of exact exchange, with spin. DFT starts from a learned potential's guess (PET-MAD or PET-OMat) where that lies near the starting structure, and from the starting structure too where the guess goes far. A few collinear magnetic orders are tried wherever a moment survives, and the relaxation keeps the starting symmetry unless such an order lowers it. All this is at 0 K, for perfectly ordered crystals, without zero-point energy, spin–orbit coupling, a Hubbard U or long-range dispersion forces. Here r²SCAN relaxes each crystal first and searches its magnetic orders. r²SCANh then relaxes it again on a coarser k-mesh, and its energy is corrected to the usual mesh by the change that r²SCAN shows between the two. That leaves an error of about 2 meV per atom in an insulator, and up to 20 in a metal. Where both functionals give a crystal no moments and a gap of over 0.15 eV, and r²SCAN shows that the coarser mesh displaces its structure, that is corrected in the same way."}, "structure": {"cell": {"a": 4.536, "c": 11.021}, "sites": [["Hg", "4e", 0, 0, 0.116], ["Cl", "4e", 0, 0, 0.3365]], "relaxed_in": "r²SCANh", "starting_structure": "a measured one from the Crystallography Open Database", "before_relaxation": {"space_group": "I4/mmm", "cell": {"a": 4.479, "c": 10.905}, "sites": [["Hg", "4e", 0, 0, 0.119], ["Cl", "4e", 0, 0, 0.3356]]}}, "values": {"volume_Å3_per_atom": 28.35, "density_g_per_cm3": 6.91, "formation_energy_eV_per_atom": -0.728, "band_gap_eV": 3.64, "least_direct_gap_eV": 4.13, "magnetic_order": "none"}, "measured": ["Measured at an unlisted temperature: a = 4.479 Å and c = 10.905 Å (Calos et al., Zeitschrift für Kristallographie 187, 305, 1989; COD 9008395). The relaxed volume is 3.6% larger. In the measured cell, the relaxed fractional coordinates put every atom within 0.04 Å of its measured place."], "notes_on_the_results": {"notes": ["Relaxed HgCl: space group I4/mmm, 4 atoms in the primitive cell, 28.35 Å³ per atom, 6.91 g/cm³", "Neighbours: Hg has 1 Cl at 2.43 Å and 1 Hg at 2.56 Å (Cl–Hg–Hg 180°) [4 more Cl at 3.25 Å]. Cl has 1 Hg at 2.43 Å.", "The strongest bonds, judged by their lengths, form separate Hg₂Cl₂ groups, and the shortest contact between those is Hg–Cl at 3.25 Å.", "Formation energy: −0.728 eV per atom, from bcc Hg (space group Im-3m; r²SCANh puts this form 12 meV per atom lower than α-Hg) and Cl₂ molecules.", "Magnetism: no moments.", "r²SCAN had relaxed the crystal to 28.24 Å³ per atom.", "Band gap (r²SCANh): 3.64 eV, indirect, from the zone-boundary point k = (0.5, 0, 0.5) to a point near k = (0, 0, 0.67). The least direct gap is 4.13 eV, at a point near k = (0, 0, 0.86). On this structure r²SCAN's gap is 3.02 eV, and its least direct gap is 3.55 eV. Here k is in the reciprocal axes of the conventional cell."]}, "run_times": {"this_calculation": ["r²SCAN single point, 3 runs (4 atoms): from 4 s (32 k-points) to 9 s (400 k-points) on 4 vCPUs (Intel Xeon), summing to 20 s.", "r²SCAN relaxation, 2 runs (4 atoms): 17 s (75 k-points, 7 steps) and 36 s (400 k-points, 2 steps) on 4 vCPUs (Intel Xeon).", "r²SCANh relaxation (4 atoms, 32 k-points, 6 steps): 2.0 min on 16 vCPUs (Intel Xeon).", "r²SCAN single point with band energies, 3 runs (4 atoms, 75 k-points): from 4 s (bands at 62 k-points) to 10 s (bands at 17 k-points) on 4 vCPUs (Intel Xeon), summing to 20 s.", "r²SCANh single point with band energies (4 atoms, 75 k-points, bands at 4 k-points): 11 s on 16 vCPUs (Intel Xeon).", "Together these used 41 vCPU-minutes."]}}